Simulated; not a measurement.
{"material": "amorphous SiO₂/largely crystalline HfO₂ with an oxide layer of 75% Gd and 25% In", "family": "dipole layers between amorphous silica and largely crystalline hafnia", "design": {"dopant": "Gd", "codopant": "In", "share": 25}, "added_cations_1e14_per_cm2": {"Gd": 5.44, "In": 1.81}, "method": "Learned potentials made this structure. NEP89 quenched the two films, and PET-MAD relaxed them, and then, with every mass set to 25 u, melted the middle of the stack at 5000 K, held it at 3200 K for 4.5 ps, cooled it to 1400 K in 9 ps and then to 100 K, and relaxed it. r²SCAN in VASP at 420 eV (PAW, Γ point, dipole correction) then relaxed it for up to 12 steps, towards 0.12 eV/Å. Atoms tagged 0 stayed where the potentials put them, and those tagged 2 moved as one body. A threshold shift is the vacuum step of a blank, which is the same stack with a layer of HfO₂, less this stack's. The learned potential is poor for open 4f shells, so it melted Y in place of Gd, and only the DFT relaxation tells the two apart. There Gd is trivalent, with its 4f electrons held in the core, so their levels are left out of the gap. Our DFT code has no PAW file of Eu, Gd or Yb with 4f in the core, so VASP calculated these cells. The undoped ones are our DFT code's.", "check_against_measurements": "This method missed its check: for six elements, differences between mean shifts were 0.32 V off, where 0.25 was allowed and predicting no change gives 0.44. That supports a large change's direction, and not its size. The other quantities are unchecked. Measured with Gd alone, in other stacks: about −0.35 V from a cap of unknown dose, though +0.11 V without the gate's silicon overlayer (Caraveo-Frescas et al., Applied Physics Letters, 2012). No measured shift was compared for In.", "limits": "There is no silicon channel, gate metal or fixed charge, and the layer was put at the interface by hand. The potentials have no explicit long-range electrostatics. PET-MAD's energies favour large dipoles more than r²SCAN's do, so it probably exaggerates differences between layers. The slab's free faces can set its gap. The melt's height is fixed by an assumed volume for each oxide, which the added thickness mostly repeats.", "note": "This is one small glass. Its step scatters from glass to glass by 0.6 to 1.2 V, depending on the layer, so only the mean of many is a prediction. A state's shares are of its weight inside VASP's PAW spheres, and another division would give other shares.", "zero_of_the_shifts": "The blank only adds HfO₂ to HfO₂, which should shift nothing, yet its vacuum step lies 0.26 ± 0.05 V from that of the stack with no layer, for an unknown cause. So the zero of these shifts is unsure by about that much, and those from the blank were mostly more negative than the measured ones.", "threshold_shift_of_all_cells_V": {"mean": -0.324, "standard_error": 0.075, "cells": 127, "mean_from_the_stack_with_no_layer": -0.064}, "r2SCAN": {"vacuum_step_hafnia_less_silica_eV": -1.555, "slab_gap_eV": 3.705, "highest_filled_state_shares": {"O": 0.9, "Si": 0.0, "Hf": 0.07, "Gd": 0.03, "In": 0.0}, "lowest_empty_state_shares": {"O": 0.33, "Si": 0.01, "Hf": 0.25, "Gd": 0.05, "In": 0.37}, "threshold_shift_V": -0.063, "largest_force_left_eV_per_angstrom": 0.112, "dopants": {"Gd": {"effective_coordination_number": 5.23, "oxygen_bond_angstrom": 2.267, "share_of_its_oxygens_on_Si": 0.48, "share_of_its_oxygens_on_Hf": 0.48}, "In": {"effective_coordination_number": 4.66, "oxygen_bond_angstrom": 2.134, "share_of_its_oxygens_on_Si": 0.22, "share_of_its_oxygens_on_Hf": 0.67}}, "Si_O_Si_bridges": 42, "oxygens_on_one_Si": 11, "O_O_bonds": 0}, "structure_from_the_learned_potentials": {"cell_angstrom": [10.5, 10.5, 29.0], "elements": "O O O O Si O Si O O O O O Si O O Si Si Si O Si Si O O O Si O Si O O Si O O O Si O O O O O Si Si O O Si O O O O O Si Si O O O O O O Si Si O Si O O O Si Si O O Si O O Si O O Hf Hf O O O O O O O O O Hf Hf O Hf O Hf Hf Hf Hf O O Hf O Hf O O O O O O O O Hf Hf O Hf Hf Hf O O O Hf O O O O O O Hf O Hf O O O O O O Hf Hf O O O Hf O O O O Hf Hf Gd O Gd O In O Gd O Gd O In Gd O O O O O O Gd O", "tags": "10110000110111101011100100001110110111110001000101110100000011100101001011211212112221121211122221221211121222221122222121121111121221211112221211111111111111111111", "positions_angstrom": [[5.645, 6.944, 9.827], [8.443, 6.073, 7.661], [9.164, 2.32, 14.006], [5.442, 10.409, 11.896], [9.724, 2.888, 8.142], [2.887, 0.908, 7.846], [4.263, 3.494, 6.814], [10.034, 6.24, 5.651], [0.832, 9.227, 9.897], [2.354, 10.139, 11.763], [4.219, 4.968, 6.147], [8.282, 6.278, 10.163], [3.524, 1.786, 9.096], [3.561, 5.667, 10.612], [1.273, 7.772, 12.011], [7.697, 0.242, 5.672], [10.041, 2.741, 12.69], [8.454, 5.959, 6.027], [6.995, 1.659, 10.753], [3.976, 5.232, 12.128], [5.734, 6.137, 14.313], [3.634, 6.554, 8.009], [2.22, 6.694, 5.845], [8.939, 3.216, 11.586], [1.938, 1.7, 6.76], [7.77, 4.581, 5.437], [6.352, 8.117, 5.931], [4.83, 7.526, 5.787], [7.576, 3.962, 9.436], [5.945, 0.444, 10.507], [8.133, 3.905, 19.146], [3.028, 2.708, 6.058], [8.908, 8.788, 8.828], [8.595, 5.178, 8.998], [8.655, 2.882, 6.954], [9.191, 1.916, 9.322], [4.702, 5.402, 15.385], [4.68, 3.817, 12.254], [2.603, 1.934, 10.439], [8.13, 2.663, 10.312], [7.491, 9.409, 8.315], [9.236, 10.458, 5.228], [0.541, 7.594, 7.745], [1.954, 8.762, 10.989], [6.641, 9.567, 5.199], [3.904, 3.24, 8.406], [10.012, 4.357, 8.777], [6.72, 9.74, 9.684], [6.643, 8.289, 7.514], [3.978, 6.852, 9.594], [1.332, 4.926, 14.068], [2.86, 1.617, 13.26], [7.672, 0.173, 7.306], [4.96, 6.348, 12.847], [0.144, 10.117, 7.513], [0.609, 8.67, 5.344], [5.844, 3.1, 6.643], [0.024, 8.908, 8.593], [0.727, 7.261, 6.145], [7.322, 1.73, 5.119], [6.987, 7.073, 10.666], [0.368, 4.049, 13.086], [7.271, 7.809, 11.977], [1.306, 0.767, 5.588], [0.179, 10.134, 5.883], [2.13, 1.251, 11.857], [0.671, 2.4, 7.561], [8.625, 4.85, 16.439], [3.73, 6.478, 6.411], [7.495, 7.1, 5.385], [4.849, 0.984, 9.472], [7.357, 3.101, 6.026], [7.982, 6.781, 18.833], [10.198, 1.964, 20.259], [7.439, 7.158, 23.452], [1.391, 3.832, 19.765], [2.643, 4.147, 18.124], [8.587, 1.908, 23.88], [0.074, 3.585, 18.048], [8.913, 3.659, 22.067], [7.181, 1.57, 18.965], [7.438, 9.113, 19.664], [3.336, 5.404, 23.878], [0.939, 3.655, 21.875], [0.9, 8.907, 23.833], [0.881, 0.248, 19.74], [9.097, 8.624, 18.571], [8.588, 8.906, 23.881], [9.072, 2.139, 18.413], [6.187, 3.66, 21.868], [3.688, 8.779, 18.129], [6.201, 3.53, 19.65], [6.268, 7.265, 19.743], [7.439, 3.658, 23.454], [3.342, 8.912, 23.877], [6.146, 8.909, 23.822], [4.778, 8.91, 22.347], [10.387, 5.343, 20.094], [10.03, 8.908, 22.358], [3.342, 1.908, 23.876], [2.89, 6.939, 18.265], [3.658, 3.658, 22.059], [2.144, 9.174, 19.36], [3.418, 9.206, 16.295], [10.294, 8.857, 20.257], [3.663, 7.159, 22.067], [0.537, 6.206, 14.527], [4.778, 1.91, 22.347], [7.442, 0.157, 23.454], [0.898, 1.91, 23.835], [10.03, 1.909, 22.359], [2.192, 3.657, 23.457], [6.053, 0.126, 19.79], [1.927, 1.756, 18.91], [8.911, 7.161, 22.062], [6.142, 5.409, 23.824], [2.192, 7.158, 23.458], [6.189, 7.157, 21.866], [0.941, 7.161, 21.873], [7.082, 5.255, 14.112], [3.662, 0.161, 22.06], [5.458, 3.725, 17.853], [8.259, 2.045, 16.558], [2.196, 0.158, 23.459], [1.939, 3.969, 15.279], [9.305, 5.347, 18.191], [0.83, 1.259, 16.072], [9.862, 0.162, 18.365], [5.03, 1.902, 20.257], [0.894, 5.412, 23.826], [10.482, 7.108, 18.181], [8.584, 5.411, 23.877], [4.776, 5.408, 22.349], [1.941, 2.672, 16.898], [6.146, 1.911, 23.821], [5.404, 7.431, 17.859], [5.438, 5.43, 20.076], [7.91, 3.662, 15.028], [5.268, 10.251, 17.985], [8.915, 0.158, 22.068], [0.94, 0.157, 21.878], [6.19, 0.157, 21.868], [1.382, 7.054, 19.727], [10.026, 5.411, 22.353], [10.277, 7.968, 13.535], [6.089, 7.662, 14.756], [9.379, 0.226, 15.373], [2.37, 5.441, 20.344], [4.188, 5.416, 17.483], [8.386, 9.05, 16.762], [6.607, 9.414, 13.379], [4.896, 8.835, 20.191], [5.84, 1.63, 16.725], [3.237, 8.195, 10.115], [6.331, 8.789, 16.477], [2.393, 0.06, 14.987], [8.685, 9.566, 13.692], [0.527, 1.591, 12.091], [2.694, 5.119, 13.157], [0.622, 9.448, 14.756], [3.602, 1.87, 16.102], [6.114, 2.862, 14.989], [4.047, 3.274, 14.247], [6.305, 10.484, 15.32]]}, "structure_after_r2SCAN": {"cell_angstrom": [10.5, 10.5, 29.0], "elements": "O O O O Si O Si O O O O O Si O O Si Si Si O Si Si O O O Si O Si O O Si O O O Si O O O O O Si Si O O Si O O O O O Si Si O O O O O O Si Si O Si O O O Si Si O O Si O O Si O O Hf Hf O O O O O O O O O Hf Hf O Hf O Hf Hf Hf Hf O O Hf O Hf O O O O O O O O Hf Hf O Hf Hf Hf O O O Hf O O O O O O Hf O Hf O O O O O O Hf Hf O O O Hf O O O O Hf Hf Gd O Gd O In O Gd O Gd O In Gd O O O O O O Gd O", "tags": "10110000110111101011100100001110110111110001000101110100000011100101001011211212112221121211122221221211121222221122222121121111121221211112221211111111111111111111", "positions_angstrom": [[5.692, 6.923, 9.798], [8.443, 6.073, 7.661], [9.246, 2.299, 13.96], [5.431, 10.426, 11.886], [9.724, 2.888, 8.142], [2.887, 0.908, 7.846], [4.263, 3.494, 6.814], [10.034, 6.24, 5.651], [0.859, 9.19, 9.89], [2.368, 10.101, 11.744], [4.219, 4.968, 6.147], [8.329, 6.26, 10.166], [3.541, 1.783, 9.084], [3.594, 5.672, 10.582], [1.376, 7.686, 11.958], [7.697, 0.242, 5.672], [10.1, 2.728, 12.636], [8.454, 5.959, 6.027], [7.009, 1.67, 10.786], [4.063, 5.175, 12.056], [5.867, 6.076, 14.244], [3.634, 6.554, 8.009], [2.22, 6.694, 5.845], [8.987, 3.232, 11.56], [1.938, 1.7, 6.76], [7.77, 4.581, 5.437], [6.352, 8.117, 5.931], [4.83, 7.526, 5.787], [7.571, 3.966, 9.434], [5.955, 0.464, 10.503], [8.348, 3.81, 19.079], [3.028, 2.708, 6.058], [8.91, 8.788, 8.833], [8.602, 5.173, 8.989], [8.655, 2.882, 6.954], [9.181, 1.916, 9.315], [4.847, 5.331, 15.315], [4.759, 3.749, 12.112], [2.61, 1.907, 10.412], [8.133, 2.673, 10.314], [7.491, 9.409, 8.315], [9.236, 10.458, 5.228], [0.541, 7.594, 7.745], [2.006, 8.725, 10.951], [6.641, 9.567, 5.199], [3.904, 3.24, 8.406], [10.012, 4.357, 8.777], [6.735, 9.768, 9.684], [6.643, 8.289, 7.514], [4.021, 6.852, 9.571], [1.456, 4.845, 14.027], [2.895, 1.583, 13.204], [7.672, 0.173, 7.306], [5.079, 6.258, 12.783], [0.144, 10.117, 7.513], [0.609, 8.67, 5.344], [5.844, 3.1, 6.643], [0.024, 8.908, 8.593], [0.727, 7.261, 6.145], [7.322, 1.73, 5.119], [7.018, 7.025, 10.663], [0.476, 4.006, 13.028], [7.317, 7.774, 11.96], [1.306, 0.767, 5.588], [0.179, 10.134, 5.883], [2.146, 1.214, 11.819], [0.671, 2.4, 7.561], [8.755, 4.839, 16.391], [3.73, 6.478, 6.411], [7.495, 7.1, 5.385], [4.88, 1.004, 9.448], [7.357, 3.101, 6.026], [8.21, 6.681, 18.805], [10.415, 1.862, 20.177], [7.695, 7.059, 23.355], [1.598, 3.744, 19.669], [2.81, 4.041, 18.011], [8.843, 1.809, 23.783], [0.251, 3.493, 17.965], [9.169, 3.56, 21.97], [7.399, 1.47, 18.906], [7.653, 9.017, 19.572], [3.593, 5.306, 23.78], [1.195, 3.556, 21.777], [1.156, 8.808, 23.735], [1.079, 0.152, 19.645], [9.314, 8.509, 18.509], [8.844, 8.807, 23.783], [9.269, 2.046, 18.346], [6.444, 3.561, 21.77], [3.898, 8.692, 18.061], [6.431, 3.434, 19.584], [6.489, 7.169, 19.665], [7.696, 3.559, 23.356], [3.599, 8.813, 23.779], [6.403, 8.81, 23.724], [5.035, 8.811, 22.25], [10.62, 5.25, 20.011], [10.287, 8.81, 22.261], [3.598, 1.81, 23.779], [3.096, 6.86, 18.195], [3.914, 3.559, 21.962], [2.361, 9.102, 19.271], [3.591, 9.145, 16.245], [10.529, 8.756, 20.17], [3.919, 7.06, 21.97], [0.68, 6.125, 14.517], [5.034, 1.811, 22.249], [7.698, 0.058, 23.356], [1.154, 1.811, 23.738], [10.286, 1.81, 22.262], [2.448, 3.558, 23.36], [6.281, 0.019, 19.711], [2.101, 1.647, 18.802], [9.168, 7.062, 21.965], [6.398, 5.31, 23.727], [2.448, 7.059, 23.36], [6.445, 7.058, 21.768], [1.197, 7.062, 21.776], [7.227, 5.206, 14.051], [3.918, 0.062, 21.963], [5.664, 3.67, 17.811], [8.428, 2.058, 16.522], [2.453, 0.059, 23.361], [2.06, 3.861, 15.207], [9.505, 5.254, 18.122], [0.961, 1.171, 15.989], [10.042, 0.059, 18.297], [5.263, 1.8, 20.172], [1.151, 5.314, 23.728], [10.692, 7.002, 18.106], [8.841, 5.312, 23.779], [5.032, 5.309, 22.252], [2.09, 2.563, 16.806], [6.402, 1.812, 23.723], [5.611, 7.331, 17.806], [5.687, 5.332, 20.025], [8.038, 3.617, 15.008], [5.48, 10.124, 17.924], [9.171, 0.059, 21.97], [1.197, 0.058, 21.78], [6.446, 0.058, 21.77], [1.594, 6.954, 19.636], [10.282, 5.312, 22.255], [10.334, 7.85, 13.466], [6.202, 7.607, 14.69], [9.453, 0.147, 15.321], [2.585, 5.339, 20.233], [4.357, 5.322, 17.413], [8.616, 8.87, 16.698], [6.703, 9.418, 13.322], [5.126, 8.74, 20.121], [5.979, 1.564, 16.692], [3.31, 8.213, 10.084], [6.561, 8.672, 16.432], [2.485, -0.072, 14.88], [8.807, 9.536, 13.568], [0.547, 1.551, 12.038], [2.812, 5.053, 13.117], [0.695, 9.318, 14.715], [3.748, 1.77, 16.03], [6.26, 2.802, 14.933], [4.182, 3.192, 14.152], [6.65, 10.422, 15.334]]}, "run_times": ["melt and quench of 2 cells with the learned potential PET-MAD, 64 runs (164 atoms): 2,525 to 8,018 s each on 4 vCPUs (AMD EPYC, Intel Xeon).", "r²SCAN relaxation in VASP, 128 runs (164 atoms): 1,011 to 12,956 s each on 16 vCPUs (AMD EPYC, Intel Xeon).", "HSE06 single point in VASP, 4 runs (164 atoms): 1,352 to 2,880 s each on 16 vCPUs (AMD EPYC)."]}